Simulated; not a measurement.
{"formula": "C16H14N2O4S", "space_group": "P-1", "property": "electric field gradients and quadrupole couplings", "method": {"name": "r²SCAN+rVV10", "program": "dft", "known_error": "In our tests on 74 crystals, 83 quadrupole couplings of various elements lay typically 10% from the measured ones, and within 25% four times in five, though small ones can be far off."}, "notes": ["The gradients are for atoms at rest. Vzz is the tensor's principal value of largest size. A coupling is the size of eQVzz/h, for the isotope's tabulated quadrupole moment Q (Stone, IAEA, INDC(NDS)-0833, 2021). A site's number counts its element's sites in the structure's order.", "Our tests had no ²H, and no ¹⁴N in a molecule. Where water or a CH₃, NH₃ or NH₄ group turns, a measured coupling is an average, and can be far smaller.", "The remaining notes are on the crystal's structure and ground state.", "In a crystal of molecules, the gap in r²SCAN+rVV10 was typically 35 to 45% narrower than by G₀W₀ in our tests."], "values": {"sites": {"C1": {"Vzz_1e21_V_per_m2": 3.22, "asymmetry": 0.52}, "C2": {"Vzz_1e21_V_per_m2": 3.54, "asymmetry": 0.74}, "C3": {"Vzz_1e21_V_per_m2": 2.17, "asymmetry": 0.52}, "C4": {"Vzz_1e21_V_per_m2": 2.31, "asymmetry": 0.67}, "C5": {"Vzz_1e21_V_per_m2": 3.43, "asymmetry": 0.09}, "C6": {"Vzz_1e21_V_per_m2": 3.6, "asymmetry": 0.67}, "C7": {"Vzz_1e21_V_per_m2": 2.19, "asymmetry": 0.8}, "C8": {"Vzz_1e21_V_per_m2": 3.42, "asymmetry": 0.04}, "C9": {"Vzz_1e21_V_per_m2": 3.34, "asymmetry": 0.15}, "C10": {"Vzz_1e21_V_per_m2": 3.17, "asymmetry": 0.1}, "C11": {"Vzz_1e21_V_per_m2": 2.0, "asymmetry": 0.4}, "C12": {"Vzz_1e21_V_per_m2": 3.06, "asymmetry": 0.15}, "C13": {"Vzz_1e21_V_per_m2": -3.16, "asymmetry": 0.02}, "C14": {"Vzz_1e21_V_per_m2": 2.64, "asymmetry": 0.09}, "C15": {"Vzz_1e21_V_per_m2": 2.16, "asymmetry": 0.36}, "C16": {"Vzz_1e21_V_per_m2": 3.08, "asymmetry": 0.14}, "H1": {"Vzz_1e21_V_per_m2": 2.67, "asymmetry": 0.05, "isotope": "2H", "quadrupole_coupling_size_MHz": 0.184, "highest_NQR_line_MHz": 0.141}, "H2": {"Vzz_1e21_V_per_m2": 2.86, "asymmetry": 0.04, "isotope": "2H", "quadrupole_coupling_size_MHz": 0.197, "highest_NQR_line_MHz": 0.15}, "H3": {"Vzz_1e21_V_per_m2": 2.58, "asymmetry": 0.05, "isotope": "2H", "quadrupole_coupling_size_MHz": 0.178, "highest_NQR_line_MHz": 0.136}, "H4": {"Vzz_1e21_V_per_m2": 2.59, "asymmetry": 0.07, "isotope": "2H", "quadrupole_coupling_size_MHz": 0.179, "highest_NQR_line_MHz": 0.138}, "H5": {"Vzz_1e21_V_per_m2": 2.67, "asymmetry": 0.03, "isotope": "2H", "quadrupole_coupling_size_MHz": 0.185, "highest_NQR_line_MHz": 0.14}, "H6": {"Vzz_1e21_V_per_m2": 2.9, "asymmetry": 0.06, "isotope": "2H", "quadrupole_coupling_size_MHz": 0.2, "highest_NQR_line_MHz": 0.153}, "H7": {"Vzz_1e21_V_per_m2": 2.83, "asymmetry": 0.09, "isotope": "2H", "quadrupole_coupling_size_MHz": 0.196, "highest_NQR_line_MHz": 0.151}, "H8": {"Vzz_1e21_V_per_m2": 2.91, "asymmetry": 0.06, "isotope": "2H", "quadrupole_coupling_size_MHz": 0.201, "highest_NQR_line_MHz": 0.154}, "H9": {"Vzz_1e21_V_per_m2": 3.0, "asymmetry": 0.23, "isotope": "2H", "quadrupole_coupling_size_MHz": 0.208, "highest_NQR_line_MHz": 0.168}, "H10": {"Vzz_1e21_V_per_m2": 2.74, "asymmetry": 0.05, "isotope": "2H", "quadrupole_coupling_size_MHz": 0.19, "highest_NQR_line_MHz": 0.145}, "H11": {"Vzz_1e21_V_per_m2": 2.88, "asymmetry": 0.06, "isotope": "2H", "quadrupole_coupling_size_MHz": 0.199, "highest_NQR_line_MHz": 0.152}, "H12": {"Vzz_1e21_V_per_m2": 2.91, "asymmetry": 0.07, "isotope": "2H", "quadrupole_coupling_size_MHz": 0.201, "highest_NQR_line_MHz": 0.154}, "H13": {"Vzz_1e21_V_per_m2": 2.91, "asymmetry": 0.06, "isotope": "2H", "quadrupole_coupling_size_MHz": 0.201, "highest_NQR_line_MHz": 0.153}, "H14": {"Vzz_1e21_V_per_m2": 2.82, "asymmetry": 0.08, "isotope": "2H", "quadrupole_coupling_size_MHz": 0.195, "highest_NQR_line_MHz": 0.15}, "O1": {"Vzz_1e21_V_per_m2": -15.7, "asymmetry": 0.03, "isotope": "17O", "quadrupole_coupling_size_MHz": 9.7, "highest_NQR_line_MHz": 2.91}, "O2": {"Vzz_1e21_V_per_m2": -15.0, "asymmetry": 0.08, "isotope": "17O", "quadrupole_coupling_size_MHz": 9.3, "highest_NQR_line_MHz": 2.79}, "O3": {"Vzz_1e21_V_per_m2": 12.1, "asymmetry": 0.06, "isotope": "17O", "quadrupole_coupling_size_MHz": 7.46, "highest_NQR_line_MHz": 2.24}, "O4": {"Vzz_1e21_V_per_m2": 11.6, "asymmetry": 0.18, "isotope": "17O", "quadrupole_coupling_size_MHz": 7.2, "highest_NQR_line_MHz": 2.15}, "N1": {"Vzz_1e21_V_per_m2": -7.19, "asymmetry": 0.2, "Vzz_axis": "along a", "isotope": "14N", "quadrupole_coupling_size_MHz": 3.55, "highest_NQR_line_MHz": 2.84}, "N2": {"Vzz_1e21_V_per_m2": -9.71, "asymmetry": 0.39, "Vzz_axis": "at 82° to the line to its nearest atom, an H", "isotope": "14N", "quadrupole_coupling_size_MHz": 4.8, "highest_NQR_line_MHz": 4.06}, "S": {"Vzz_1e21_V_per_m2": 5.34, "asymmetry": 0.28, "isotope": "33S", "quadrupole_coupling_size_MHz": 8.95, "highest_NQR_line_MHz": 4.54}}}, "structure": {"cell": {"a": 6.709, "b": 9.662, "c": 11.77, "alpha": 78.11, "beta": 74.24, "gamma": 80.86}, "sites": [["C", "2i", 0.0828, 0.0201, 0.2898], ["C", "2i", 0.1063, 0.7549, 0.3518], ["C", "2i", 0.1363, 0.9435, 0.6356], ["C", "2i", 0.1565, 0.6332, 0.2874], ["C", "2i", 0.1621, 0.4893, 0.3314], ["C", "2i", 0.1746, 0.8431, 0.1489], ["C", "2i", 0.1999, 0.6859, 0.1649], ["C", "2i", 0.2136, 0.3978, 0.248], ["C", "2i", 0.2524, 0.5962, 0.0812], ["C", "2i", 0.2589, 0.4502, 0.1254], ["C", "2i", 0.2856, 0.2318, 0.85], ["C", "2i", 0.2872, 0.378, 0.8147], ["C", "2i", 0.3424, 0.1434, 0.7633], ["C", "2i", 0.3436, 0.438, 0.6942], ["C", "2i", 0.4064, 0.2026, 0.6423], ["C", "2i", 0.404, 0.3493, 0.609], ["H", "2i", 0.1161, 0.0924, 0.2041], ["H", "2i", 0.1269, 0.4476, 0.4265], ["H", "2i", 0.1395, 0.8548, 0.5902], ["H", "2i", 0.1942, 0.0308, 0.3393], ["H", "2i", 0.1911, 0.0329, 0.5667], ["H", "2i", 0.222, 0.2843, 0.2798], ["H", "2i", 0.2354, 0.1848, 0.9437], ["H", "2i", 0.2391, 0.447, 0.8814], ["H", "2i", 0.2658, 0.9621, 0.8913], ["H", "2i", 0.2848, 0.6377, -0.014], ["H", "2i", 0.3011, 0.3757, 0.0631], ["H", "2i", 0.3392, 0.5525, 0.6688], ["H", "2i", 0.4498, 0.393, 0.5144], ["H", "2i", 0.456, 0.1365, 0.5737], ["O", "2i", 0.0624, 0.7563, 0.4587], ["O", "2i", 0.195, 0.9315, 0.0576], ["O", "2i", 0.2711, 0.7541, 0.8003], ["O", "2i", 0.4745, 0.1236, 0.3722], ["N", "2i", 0.1174, 0.8771, 0.2636], ["N", "2i", 0.3268, 0.9967, 0.802], ["S", "2i", 0.3299, 0.8815, 0.7172]], "relaxed_in": "r²SCAN+rVV10", "starting_structure": "a measured one from the Crystallography Open Database"}, "ground_state": {"method": "r²SCAN+rVV10", "program": "dft", "energy_above_hull_meV_per_atom": 216, "magnetic_order": "none"}, "notes_on_the_results": {"notes": ["By Löwdin's projections, N1's p orbital along the axis of Vzz holds 1.55 electrons, and the two across it 1.19 each on average; N2's p orbital along the axis of Vzz holds 1.74 electrons, and the two across it 1.26 each on average. These counts move charge from anions to cations, so they compare only between sites with like neighbours, and to about 0.03 electron. In our tests such counts followed large changes of a gradient, but not always those of about 10%.", "The remaining notes are on the crystal's structure and ground state.", "Its volume ends 6% smaller than in the measured structure from which it began. The calculation leaves out thermal and zero-point expansion."]}, "run_times": {"this_property": ["r²SCAN+rVV10 single point with electric field gradients (74 atoms, 72 k-points): 40 s on 16 vCPUs (Intel Xeon).", "r²SCAN+rVV10 single point (74 atoms, 72 k-points): 38 s on 16 vCPUs (AMD EPYC).", "Together these used 21 vCPU-minutes."]}}